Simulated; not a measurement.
{"material": "amorphous Hf₈₅Ba₁₅ oxide", "nominal_atomic_percent": {"Ba": 5.26, "Hf": 29.82, "O": 64.91}, "how_its_cells_were_made": "The learned potential PET-MAD-S 1.6 cooled 6 melts of about 101 atoms (starting temperature 4400 to 4500 K) at 97 to 99 K/ps, with its pressure corrected to DFT's, to 45% of their starting temperature, and then to 300 K in a few ps. VASP, in r²SCAN+rVV10 without spin, then relaxed each glass's atoms and volume at 0 K. Springs kept the hot anions from pairing. So fast a quench leaves more disorder than a real glass has, and the composition may really crystallise or unmix.", "cells": 6, "density": {"method": "The volume that VASP's r²SCAN+rVV10 gave after the learned potential's quench.", "known_error": "It was 4% from the measured density (root mean square) in 45 oxide glasses and dense films.", "g_per_cm3": 8.6}, "thermal_conductivity": {"method": "Calculated by the harmonic theory of Allen and Feldman, in r²SCAN+rVV10 without spin, by our plane-wave PAW DFT code. That relaxed each cell's atoms again at its volume, to 0.003 eV/Å, and found its force constants by perturbation theory, at 500 eV and Γ. They were interpolated to 4×4×4 wavevectors, with the long-ranged forces of the Born charges. A mode's diffusivity sums its couplings to the others by the heat flux, and we gave that sum's delta function a Gaussian's standard deviation of 1 to 1.1 meV, which is four spacings of the lower half of the modes. The modes have Bose–Einstein statistics, and the structure is frozen at every temperature. Anharmonicity, the long free paths of sound waves, any electrons' heat and a film's interfaces are left out.", "known_error": "It usually reads low, and it failed its check on films. For about 55 bulk oxide glasses at room temperature, it gave a median 0.8 of the measured value, and 0.65 to 1.1 for eight in ten. About a quarter of those were measured as diffusivities, which we multiplied by our own heat capacities. For 19 oxide and nitride films the median was 0.8 too, but that range was 0.5 to 1.6, and it predicted the changes between one laboratory's films no better than assuming none. In–Zn and In–Ga–Zn oxides read 0.45 to 0.75, and no oxide of Hf or Zr could be checked. Other temperatures are nearly unchecked, and the cold values can be much lower still, as Si₃N₄'s was at 100 K.", "numerical_tests": "In tests on three to fourteen oxide cells each, other k-points, a higher cutoff or HSE06 moved the value at 300 K by under 2%. Twice the atoms moved Al₂O₃'s by 2%, and SiO₂'s by −1 ± 8%. VASP's force constants, with our own sum, agreed within 3% in two cells.", "cautions": ["Some of these results are doubtful; see the notes after them."], "at_300_k_w_per_m_k": 0.71, "its_standard_error_over_the_cells": 0.02, "by_cell_at_300_k_w_per_m_k": {"1": 0.66, "2": 0.705, "3": 0.684, "4": 0.706, "5": 0.754, "6": 0.752}, "thermal_diffusivity_at_300_k_mm2_per_s": 0.303, "by_temperature_w_per_m_k": {"100 K": 0.368, "150 K": 0.494, "200 K": 0.591, "250 K": 0.66, "300 K": 0.71, "400 K": 0.772, "500 K": 0.806, "600 K": 0.827}, "notes_on_the_results": {"cautions": ["In cells 3 and 4, some interpolated modes away from Γ are imaginary, and are left out."]}}, "minimum_thermal_conductivity": {"method": "Cahill and Pohl's formula, for comparison, with the speeds of sound from Voigt's averages of VASP's r²SCAN+rVV10 elastic constants. For those a learned potential proposed how the ions follow a strain.", "known_error": "For about 75 oxides and nitrides, the value at 300 K was a median 1.0 times the measured one, and 0.7 to 1.6 for eight in ten. Such cells' Young's moduli average about a fifth under the measured ones, so the speeds are probably a tenth low.", "longitudinal_and_transverse_speeds_km_per_s": [4.34, 2.27], "at_300_k_w_per_m_k": 0.8, "at_high_temperature_w_per_m_k": 0.87}, "thermodynamics": {"method": "Our harmonic sums over the same r²SCAN+rVV10 modes of our DFT code, at constant volume.", "known_error": "They weren't checked against measurements. They leave out anharmonicity, expansion, the glass transition and the configurational entropy.", "heat_capacity_j_per_g_k": {"100 K": 0.124, "150 K": 0.177, "200 K": 0.219, "250 K": 0.25, "300 K": 0.273, "400 K": 0.301, "500 K": 0.317, "600 K": 0.327}, "vibrational_entropy_at_300_k_j_per_k_and_mole_of_atoms": 22.1, "zero_point_energy_mev_per_atom": 64.0}, "vibrations": {"method": "Our sums over the same harmonic r²SCAN+rVV10 modes and Allen–Feldman diffusivities of our DFT code, with the cells pooled. A participation ratio is 1 where all atoms share a mode's energy equally.", "known_error": "They weren't checked against measurements. In four cells of various glasses, VASP's wavenumbers agreed within about 5 cm⁻¹ (root mean square). So small a cell describes the lowest band poorly, and overstates a localised mode's participation ratio.", "columns": ["per cent of the modes", "their mean diffusivity in mm²/s", "per cent of the conductivity at 300 K", "their mean participation ratio at Γ", "per cent of the infrared intensity at Γ, by the Born charges of every cell"], "by_wavenumber_per_cm": {"0 to 50": [2.8, 0.629, 7.5, 0.14, 0.3], "50 to 100": [10.4, 0.401, 17.5, 0.23, 1.1], "100 to 150": [11.1, 0.341, 15.7, 0.28, 1.9], "150 to 200": [9.2, 0.277, 10.3, 0.32, 3.1], "200 to 250": [7.8, 0.209, 6.3, 0.33, 5.4], "250 to 300": [6.3, 0.235, 5.5, 0.3, 11.5], "300 to 350": [6.2, 0.278, 6.0, 0.3, 14.7], "350 to 400": [6.5, 0.286, 6.1, 0.3, 14.6], "400 to 450": [6.8, 0.301, 6.2, 0.3, 13.1], "450 to 500": [6.9, 0.288, 5.6, 0.29, 10.2], "500 to 550": [6.6, 0.263, 4.5, 0.27, 7.7], "550 to 600": [5.7, 0.267, 3.6, 0.27, 6.5], "600 to 650": [3.7, 0.248, 1.9, 0.24, 3.9], "650 to 700": [2.9, 0.262, 1.5, 0.26, 1.5], "700 to 750": [3.3, 0.222, 1.2, 0.2, 1.7], "750 to 800": [2.4, 0.12, 0.4, 0.13, 1.3], "800 to 850": [1.2, 0.063, 0.1, 0.07, 0.9], "850 to 900": [0.3, 0.035, 0.0, 0.02, 0.4]}}, "dielectric_response": {"method": "Perturbation theory in r²SCAN+rVV10 by our DFT code, on a shifted 2×2×2 mesh, with the ions' part from the harmonic modes at Γ. One soft mode can dominate that part in a cell, so these are medians over every cell.", "known_error": "These weren't themselves checked against measurements. In 356 oxide cells both constants were a median 2% above those of a method in VASP, whose static constant erred by about 25% against measured oxides. That one was 1.6 to 1.8 times too high for five of nine films with much La or Zr, and only 0.4 to 0.6 of the four highest measured constants, those of Nb₂O₅, SrTa₂O₆, LaLuO₃ and a bismuth borate.", "electronic_dielectric_constant": 4.11, "static_dielectric_constant": 19.2, "mean_born_charges_e": {"Ba": 2.84, "Hf": 4.86, "O": -2.46}}, "run_times": ["r²SCAN+rVV10 relaxation, perturbation theory with a field and Allen–Feldman sums in our DFT code, 6 runs (100 to 102 atoms): 920 to 1,137 s each on 16 vCPUs (AMD EPYC)."]}